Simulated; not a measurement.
{"material": "amorphous Zr₀.₇La₀.₃O₁.₁₃N₀.₄₈ on monolayer MoS₂", "family": "amorphous insulators on monolayer channels", "design": {"channel": "MoS2", "host": "Zr", "guest": "La", "share": 0.3, "nitrogen": 0.3}, "what": "one cell of amorphous Zr₀.₇La₀.₃O₁.₁₃N₀.₄₈", "formula": "La11Zr26N17O43", "method": "Quenched from the melt with the learned potential PET-MAD, which also gave the vibrations, and relaxed with its cell in r²SCAN (our DFT code). The gap with vibrations is from one snapshot, so its difference from the gap at rest is noisy. A gap is at Γ. It passes over one filled level for every 20 anions, and up to as many empty ones that are spread over fewer than ten atoms. The optical permittivity is from r²SCAN in VASP.", "check_against_measurements": {"summary": "This method failed its check, against 20 barriers for holes by photoemission on MoS₂ and WS₂ of one or more layers. A change of insulator was 1.31 eV off (root mean square), where 0.5 was allowed and predicting no change gives 1.28. The values were 1.0 eV off, and the worst, one each of TiO₂ and ZnO, 2.5 eV. Three changes of channel on silica were 0.95 eV off, against 0.57. Six conduction edges by internal photoemission were from 0.4 eV too low to 1.4 eV too high. These figures are from before hydrogen was tethered to the anions in the melt. The channel's gap, which the barrier for electrons subtracts, is unchecked, as are the density, the permittivity and the bonds.", "properties": {}}, "caveats": ["By our own rule, a cell is partly crystallised if its cations' strongest Bragg peak is over half a perfect crystal's. Glassy ones have 0.15 to 0.4 of it, and some lie between.", "The hybrid's gaps of these glasses can miss those of real films by about 2 eV either way. Silica's is 9.9 eV against a measured 8.9 (Afanas'ev and Stesmans, 2000)."], "quench_ps": 14.1, "partly_crystallised": false, "density_g_cm3": 5.493, "optical_permittivity_zz": 5.14, "gap_ev": {"r2scan": 3.26, "hse06": 4.065, "dielectric_dependent_pbe0": 4.376, "dielectric_dependent_pbe0_with_vibrations": 4.132}, "cations": {"La": {"anions_around": 7.182, "median_bond_angstrom": 2.562}, "Zr": {"anions_around": 5.654, "median_bond_angstrom": 2.122}}, "largest_force_left_ev_angstrom": 0.027, "structure_from_learned_potential": {"lattice_angstrom": [[11.362, 0.0, 0.0], [0.0, 11.362, 0.0], [0.0, 0.0, 11.362]], "sites_fractional": [["O", 0.7211, 0.7525, 0.473], ["Zr", 0.5059, 0.3479, 0.7044], ["N", 0.5457, 0.6032, 0.9393], ["O", 0.0581, 0.0477, 0.7393], ["Zr", 0.8924, 0.4413, 0.8771], ["Zr", 0.8868, 0.5871, 0.4399], ["N", 0.0265, 0.0915, 0.3963], ["Zr", 0.4802, 0.4394, 0.0057], ["O", 0.7512, 0.4974, 0.524], ["O", 0.0547, 0.5453, 0.4569], ["La", 0.4737, 0.0942, 0.5086], ["O", 0.2915, 0.512, 0.3438], ["O", 0.1071, 0.1474, 0.1207], ["O", 0.5669, 0.5266, 0.6955], ["N", 0.8226, 0.1762, 0.1516], ["La", 0.5773, 0.9766, 0.8729], ["La", 0.1364, 0.6787, 0.2845], ["Zr", 0.2312, 0.4315, 0.8286], ["N", 0.2791, 0.5945, 0.9221], ["Zr", 0.1968, 0.0996, 0.304], ["O", 0.7009, 0.8688, 0.9983], ["O", 0.3637, 0.2029, 0.3676], ["Zr", 0.7472, 0.5864, 0.69], ["La", 0.9818, 0.3225, 0.1856], ["N", 0.0613, 0.497, 0.8509], ["O", 0.2334, 0.4679, 0.6618], ["O", 0.9006, 0.6531, 0.613], ["O", 0.6285, 0.2589, 0.3558], ["N", 0.1228, 0.4972, 0.1266], ["Zr", 0.6162, 0.4069, 0.4526], ["Zr", 0.4862, 0.6785, 0.7637], ["N", 0.6073, 0.358, 0.1001], ["La", 0.7936, 0.135, 0.3739], ["N", 0.3222, 0.7275, 0.6748], ["N", 0.4295, 0.8189, 0.8865], ["N", 0.8409, 0.4115, 0.0499], ["O", 0.8546, 0.2456, 0.8699], ["O", 0.9272, 0.9724, 0.9793], ["O", 0.1683, 0.295, 0.2925], ["Zr", 0.249, 0.1592, 0.0248], ["Zr", 0.4421, 0.607, 0.2941], ["La", 0.1104, 0.9166, 0.0698], ["La", 0.2589, 0.3559, 0.4874], ["N", 0.301, 0.9744, 0.6642], ["O", 0.3528, 0.3007, 0.0778], ["N", 0.8254, 0.6131, 0.8586], ["Zr", 0.703, 0.6925, 0.9566], ["O", 0.503, 0.8805, 0.5534], ["Zr", 0.8002, 0.0069, 0.0925], ["Zr", 0.6744, 0.8754, 0.5835], ["N", 0.3248, 0.0537, 0.1556], ["O", 0.6735, 0.0246, 0.4867], ["O", 0.4103, 0.3919, 0.8487], ["O", 0.4965, 0.7522, 0.1891], ["O", 0.103, 0.7874, 0.8406], ["O", 0.8634, 0.2083, 0.5739], ["O", 0.9316, 0.7303, 0.3433], ["Zr", 0.3104, 0.8409, 0.5313], ["La", 0.1074, 0.6353, 0.6459], ["O", 0.2071, 0.2551, 0.8685], ["N", 0.65, 0.7609, 0.7436], ["O", 0.0422, 0.7331, 0.0993], ["La", 0.5034, 0.177, 0.2031], ["O", 0.1532, 0.2091, 0.5953], ["O", 0.279, 0.7918, 0.1218], ["Zr", 0.2718, 0.8547, 0.8021], ["O", 0.3828, 0.2192, 0.6688], ["La", 0.6867, 0.7954, 0.2787], ["Zr", 0.2311, 0.1254, 0.7344], ["O", 0.3476, 0.7498, 0.3688], ["O", 0.8338, 0.9461, 0.2614], ["O", 0.6429, 0.0915, 0.0275], ["O", 0.2484, 0.0241, 0.9025], ["O", 0.7314, 0.0282, 0.7403], ["Zr", 0.7246, 0.4836, 0.1817], ["N", 0.6015, 0.5374, 0.3239], ["Zr", 0.0047, 0.1101, 0.5741], ["N", 0.4, 0.5353, 0.1362], ["Zr", 0.3792, 0.8971, 0.247], ["O", 0.7369, 0.6514, 0.1293], ["O", 0.3201, 0.9836, 0.4021], ["O", 0.8529, 0.455, 0.3037], ["O", 0.6147, 0.2582, 0.8341], ["Zr", 0.3962, 0.6967, 0.0255], ["Zr", 0.2616, 0.4184, 0.1914], ["Zr", 0.7569, 0.2195, 0.7214], ["Zr", 0.7337, 0.2583, 0.0098], ["O", 0.6282, 0.2668, 0.5997], ["La", 0.926, 0.9037, 0.7838], ["O", 0.4578, 0.4053, 0.5264], ["O", 0.7909, 0.4131, 0.7324], ["O", 0.1319, 0.8011, 0.4983], ["O", 0.9202, 0.9429, 0.566], ["Zr", 0.1079, 0.6173, 0.9816], ["O", 0.5403, 0.9763, 0.2688], ["Zr", 0.998, 0.9011, 0.391], ["N", 0.1301, 0.9148, 0.274]]}, "structure_after_r2scan": {"lattice_angstrom": [[11.573, -0.214, -0.03], [-0.214, 10.914, 0.137], [-0.03, 0.137, 11.557]], "sites_fractional": [["O", 0.7011, 0.735, 0.5215], ["Zr", 0.5026, 0.3322, 0.7073], ["N", 0.5462, 0.6115, 0.944], ["O", 0.0425, 0.0821, 0.7506], ["Zr", 0.888, 0.4625, 0.866], ["Zr", 0.8966, 0.561, 0.4366], ["N", 0.0165, 0.0785, 0.3973], ["Zr", 0.4822, 0.4416, 0.0049], ["O", 0.7521, 0.4837, 0.5124], ["O", 0.0629, 0.5244, 0.459], ["La", 0.4655, 0.1245, 0.4808], ["O", 0.2955, 0.5117, 0.3368], ["O", 0.123, 0.1525, 0.1335], ["O", 0.5675, 0.5215, 0.6722], ["N", 0.8234, 0.1821, 0.1388], ["La", 0.5701, 0.9997, 0.8594], ["La", 0.1495, 0.6681, 0.293], ["Zr", 0.2318, 0.4379, 0.8327], ["N", 0.2831, 0.617, 0.922], ["Zr", 0.1823, 0.1045, 0.3087], ["O", 0.7328, 0.8925, 0.9424], ["O", 0.3449, 0.2341, 0.3198], ["Zr", 0.7383, 0.6054, 0.6651], ["La", 0.9867, 0.3333, 0.1706], ["N", 0.0629, 0.5021, 0.856], ["O", 0.213, 0.4627, 0.6676], ["O", 0.9066, 0.6351, 0.5998], ["O", 0.617, 0.2511, 0.3614], ["N", 0.1462, 0.4707, 0.1157], ["Zr", 0.6063, 0.4064, 0.4518], ["Zr", 0.4808, 0.6514, 0.7719], ["N", 0.6128, 0.3658, 0.0939], ["La", 0.8004, 0.1333, 0.358], ["N", 0.3308, 0.7143, 0.6814], ["N", 0.4318, 0.8351, 0.896], ["N", 0.838, 0.4334, 0.0368], ["O", 0.8468, 0.2543, 0.8651], ["O", 0.9469, 0.9798, 0.9933], ["O", 0.1386, 0.3035, 0.3115], ["Zr", 0.2525, 0.1502, 0.0216], ["Zr", 0.4468, 0.6125, 0.2891], ["La", 0.113, 0.9049, 0.0816], ["La", 0.234, 0.3741, 0.4872], ["N", 0.2541, 0.9482, 0.6749], ["O", 0.3628, 0.2945, 0.0652], ["N", 0.8271, 0.639, 0.8355], ["Zr", 0.7058, 0.7081, 0.9367], ["O", 0.4929, 0.9252, 0.5744], ["Zr", 0.8018, 0.0062, 0.079], ["Zr", 0.6579, 0.8892, 0.603], ["N", 0.3317, 0.0407, 0.1423], ["O", 0.711, 0.9769, 0.454], ["O", 0.4157, 0.43, 0.8302], ["O", 0.5003, 0.7692, 0.1967], ["O", 0.0984, 0.7861, 0.87], ["O", 0.8673, 0.2087, 0.5681], ["O", 0.9172, 0.7286, 0.3605], ["Zr", 0.317, 0.8405, 0.5478], ["La", 0.0946, 0.634, 0.6519], ["O", 0.2201, 0.2567, 0.8676], ["N", 0.6333, 0.7571, 0.7481], ["O", 0.0457, 0.7102, 0.1192], ["La", 0.5078, 0.1739, 0.1864], ["O", 0.1691, 0.1898, 0.5784], ["O", 0.2799, 0.769, 0.1415], ["Zr", 0.2711, 0.8301, 0.8167], ["O", 0.3938, 0.185, 0.694], ["La", 0.6874, 0.8005, 0.32], ["Zr", 0.224, 0.1145, 0.7383], ["O", 0.3595, 0.7492, 0.3852], ["O", 0.8119, 0.9437, 0.2392], ["O", 0.6372, 0.0904, 0.029], ["O", 0.2385, 0.0129, 0.9038], ["O", 0.7235, 0.0309, 0.7159], ["Zr", 0.7281, 0.5011, 0.1705], ["N", 0.6041, 0.5452, 0.3231], ["Zr", 0.0063, 0.1081, 0.5759], ["N", 0.4068, 0.5284, 0.1369], ["Zr", 0.3705, 0.901, 0.261], ["O", 0.7318, 0.6745, 0.1169], ["O", 0.3102, 0.0005, 0.4111], ["O", 0.8552, 0.4537, 0.2889], ["O", 0.611, 0.2494, 0.8296], ["Zr", 0.4069, 0.71, 0.032], ["Zr", 0.2759, 0.3915, 0.2013], ["Zr", 0.7627, 0.2334, 0.7085], ["Zr", 0.7347, 0.2673, 0.0042], ["O", 0.6274, 0.2646, 0.5988], ["La", 0.9313, 0.9078, 0.8055], ["O", 0.4461, 0.3672, 0.5238], ["O", 0.7885, 0.4241, 0.7231], ["O", 0.1431, 0.7803, 0.4967], ["O", 0.959, 0.9253, 0.5878], ["Zr", 0.1174, 0.6127, 0.9925], ["O", 0.5205, 0.9955, 0.3009], ["Zr", 0.0147, 0.8831, 0.4154], ["N", 0.1375, 0.9082, 0.2846]]}, "run_times": ["r²SCAN and HSE06 on the channel in our DFT code, 2 runs (3 to 12 atoms): 8 to 30 s each on 16 vCPUs (AMD EPYC, Intel Xeon).", "melt, quench and vibrations of the glass with PET-MAD, 6 runs (97 atoms): 1,765 to 2,330 s each on 4 vCPUs (AMD EPYC).", "r²SCAN relaxation of the glass in our DFT code, 6 runs (97 atoms): 179 to 598 s each on 16 vCPUs (AMD EPYC).", "levels of the glass in our DFT code, once with HSE06 and twice with dielectric-dependent PBE0, 6 runs (97 atoms): 242 to 508 s each on 16 vCPUs (AMD EPYC, Intel Xeon).", "melt and quench of the film with PET-MAD, 16 runs (116 atoms): 1,036 to 2,234 s each on 4 vCPUs (AMD EPYC, Intel Xeon).", "relaxation of the sheet on the film with PET-MAD and D3, 16 runs (152 atoms): 264 to 747 s each on 4 vCPUs (AMD EPYC, Intel Xeon).", "r²SCAN+rVV10 relaxation of the stack in our DFT code, 16 runs (152 atoms): 82 to 581 s each on 16 vCPUs (AMD EPYC, Intel Xeon)."]}